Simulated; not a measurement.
{"formula": "C12H15N7O2", "space_group": "P2_1/m", "property": "effective masses", "method": {"name": "r²SCAN+rVV10 without spin–orbit coupling or phonons, as the bare bands' conductivity masses, averaged over each edge's carriers at 300 K", "program": "The DFT code and BoltzTraP2 26.3.1"}, "notes": ["A carrier's mass is the harmonic mean over directions.", "The distance to the next band is the least at one k-point, among the states within 0.1 eV of the edge.", "A density-of-states mass gives the effective density of states at 300 K, and can lie under the conductivity mass where a band isn't parabolic.", "Values are capped at 50 mₑ. A heavier mass is only rough, and the interpolation's noise can make it far too light.", "Coordinates of k are in the reciprocal axes of the conventional cell.", "The remaining notes are on the crystal's structure and ground state.", "In a crystal of molecules, the gap in r²SCAN+rVV10 was typically 35 to 45% narrower than by G₀W₀ in our tests."], "structure": {"cell": {"a": 8.183, "b": 6.152, "c": 12.75, "beta": 106.52}, "sites": [["C", "2e", 0.0231, 0.25, 0.3505], ["C", "2e", 0.0778, 0.25, 0.8432], ["C", "2e", 0.113, 0.25, 0.461], ["C", "2e", 0.2524, 0.25, 0.0289], ["C", "2e", 0.2866, 0.25, 0.3579], ["C", "2e", 0.391, 0.25, 0.8845], ["C", "2e", 0.4255, 0.25, 0.5616], ["C", "2e", 0.7565, 0.25, 0.7933], ["C", "2e", 0.8435, 0.25, 0.3248], ["C", "2e", 0.878, 0.25, 0.511], ["C", "2e", 0.9303, 0.25, 0.8718], ["C", "2e", 0.9411, 0.25, 0.9863], ["H", "2e", 0.0798, 0.25, 0.7583], ["H", "2e", 0.114, 0.25, 0.1406], ["H", "2e", 0.3544, 0.25, 0.7955], ["H", "2e", 0.4066, 0.25, 0.3378], ["H", "2e", 0.5415, 0.25, 0.5358], ["H", "2e", 0.6145, 0.25, 0.2067], ["H", "2e", 0.7635, 0.25, 0.7094], ["H", "2e", 0.7906, 0.25, 0.1567], ["H", "2e", 0.8147, 0.25, 0.5753], ["H", "4f", 0.3151, 0.6068, 0.1943], ["H", "4f", 0.4209, 0.1049, 0.61], ["H", "4f", 0.4664, 0.1058, 0.9156], ["O", "2e", 0.3924, 0.25, 0.0979], ["O", "2e", 0.8153, 0.25, 0.022], ["N", "2e", 0.0474, 0.25, 0.5458], ["N", "2e", 0.1034, 0.25, 0.0572], ["N", "2e", 0.1342, 0.25, 0.287], ["N", "2e", 0.2349, 0.25, 0.9183], ["N", "2e", 0.2819, 0.25, 0.4642], ["N", "2e", 0.7427, 0.25, 0.2226], ["N", "2e", 0.7738, 0.25, 0.4092]], "relaxed_in": "r²SCAN+rVV10", "starting_structure": "a measured one from the Crystallography Open Database"}, "values": {"electron_mass_mₑ": 12, "electron_masses_by_direction_mₑ": {"along b": 6.2, "at 4° from a": 13, "at 4° from the normal to the ab plane": 42}, "electron_density_of_states_mass_mₑ": 9.2, "effective_density_of_conduction_states_at_300_K_per_cm3": 6.9e+20, "conduction_bottom_at": "near k = (0, 0.33, 0.49)", "distance_to_the_next_conduction_band_eV": 0.0, "hole_mass_mₑ": 6.0, "hole_masses_by_direction_mₑ": {"along b": 2.4, "along a": 12, "normal to the ab plane": "over 50"}, "hole_density_of_states_mass_mₑ": 5.5, "effective_density_of_valence_states_at_300_K_per_cm3": 3.3e+20, "valence_top_at": "zone-boundary point k = (0.5, 0, −0.5)", "distance_to_the_next_valence_band_eV": 0.21}, "ground_state": {"method": "r²SCAN+rVV10", "program": "dft", "energy_above_hull_meV_per_atom": 138, "magnetic_order": "none"}, "notes_on_the_results": {"notes": ["Holes, whose edge lies at the zone-boundary point k = (0.5, 0, −0.5): 2.41 mₑ along b, 12.2 along a and 370 normal to the ab plane, with a harmonic mean of 6.00. Their density-of-states mass, with all bands and valleys, is 5.55 mₑ. At the edge's own wavevector, the next band lies 0.32 eV lower. Among the states within 0.1 eV of the edge, that vertical distance falls to about 0.21 eV.", "The interpolation failed our checks on a uniform k-mesh of 96 points, so these masses are from one of 240, with any finer points near the band edges."], "on_the_method": {"known_error": "We have no test on crystals of molecules or on bands as narrow as its electrons' and holes', whose masses depend strongly on the functional, and whose real carriers often hop as small polarons."}}, "run_times": {"this_property": ["r²SCAN+rVV10 single point with band energies, 13 runs (72 atoms, 18 k-points): from 8 s (bands at 1 k-point) to 1.9 min (bands at 437 k-points) on 16 vCPUs, summing to 12 min.", "BoltzTraP2, band interpolation and Boltzmann transport (72 atoms, 8 bands, 336 irreducible k-points): 5 s on 4 vCPUs (AMD EPYC).", "BoltzTraP2, band interpolation and Boltzmann transport (72 atoms, 8 bands, 1,476 irreducible k-points): 43 s on 32 vCPUs (AMD EPYC).", "Together these used 3.7 vCPU-hours."]}}